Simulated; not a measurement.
{"formula": "Nd2MoC2", "space_group": "P4_2/mnm", "property": "orbital make-up of the electronic states", "method": {"name": "r²SCAN, with Löwdin's projections of the states", "program": "our DFT code", "known_error": "In our tests on 61 crystals, our DFT code and VASP agreed within 0.05 eV on a centre and 1 point on a share nine times in ten, but another choice of orbitals often changes a share by 10 to 60% of itself, and typically moves a centre by 0.1 eV, or by 0.3 for an early metal's d and 0.7 for a metal's p."}, "notes": ["Our DFT code projects the states on free atoms' orbitals, made orthogonal by Löwdin's method, and our own script averages over energy, so counts and shares are approximate.", "A shell's centre is the mean energy of the middle 80% of its filled states, over all its element's atoms, and its marks are the means around their 10% and 90% points. Its count includes its share of the bonds, so a formally empty shell has one too.", "Energies are from the Fermi level, and states are counted down to −17 eV. A shell may have gaps between its marks, so its centre is a mean and needn't be a level. Weight in a distant band can pull a mark far out, and the centre too.", "Densities of states are of both spins, and are converged to about 5%, except beside narrow peaks and in dips. Those at the Fermi level are averaged over about 0.1 eV, so beside a steep edge they take in its tail.", "The rest of the states lies in shells that aren't named, such as most elements' outer s, or in no orbital, as between the atoms. Most metals' empty p shells aren't projected on, so their neighbours' counts and shares take in part of that weight.", "The d shell of Nd is wide enough to take in part of the neighbours' states, so its weight in the filled states and at the Fermi level can be too high.", "The remaining notes are on the crystal's structure and ground state.", "Nd is calculated as trivalent, with its 4f electrons held in the core, so their moment and levels are left out. Its PAW file is pslibrary's, regenerated with an added f projector that was set by agreement with VASP."], "values": {"filled_shells": {"Nd 5d": {"electrons_per_atom": 2.2, "centre_eV": null, "lower_mark_eV": null, "upper_mark_eV": -0.5}, "Mo 4d": {"electrons_per_atom": 4.9, "centre_eV": -3.06, "lower_mark_eV": null, "upper_mark_eV": -0.7}, "C 2p": {"electrons_per_atom": 3.1, "centre_eV": -3.22, "lower_mark_eV": -4.6, "upper_mark_eV": -1.7}}, "states_at_the_fermi_level_per_eV_per_atom": 0.42, "mean_states_per_eV_per_atom_in_ranges_from_the_fermi_level": {"−1.5 to 0 eV": 0.46, "−0.3 to 0 eV": 0.37, "0 to 0.3 eV": 0.48, "0 to 1.5 eV": 0.5}, "shares_at_the_fermi_level_percent": {"Nd 5d": 40, "Mo 4d": 37, "C 2p": 12, "the rest": 10}, "states_at_the_fermi_level_per_eV_per_atom_of_its_element": {"Nd 5d": 0.42, "Mo 4d": 0.78, "C 2p": 0.13}}, "structure": {"cell": {"a": 5.831, "c": 10.368}, "sites": [["Nd", "8j", 0.1974, 0.1974, 0.3445], ["Mo", "4f", 0.1755, 0.1755, 0], ["C", "4c", 0, 0.5, 0], ["C", "4e", 0, 0, 0.1431]], "relaxed_in": "r²SCAN", "starting_structure": "a calculated one from the Materials Project"}, "ground_state": {"method": "r²SCAN", "program": "our DFT code", "energy_above_hull_meV_per_atom": 0, "magnetic_order_without_4f_moments": "none"}, "notes_on_the_results": {"notes": ["Part of Nd 5d lies far down, among the s bands, which pull its lower mark down to −7.6 eV, and can pull its centre too, which comes out at −2.39 eV, so neither is given as a value.", "Part of Mo 4d lies far down, among the s bands, which pull its lower mark down to −7.2 eV, so that isn't given as a value.", "Within 1.5 eV of the Fermi level the density of states, per eV and atom and averaged over about 0.1 eV, is highest (0.73) at −0.80 eV. It stays above half of that from −1.23 to −0.58 eV. Within 1.5 eV of the Fermi level it is lowest (0.23) at −1.35 eV."]}, "run_times": {"this_property": ["Our DFT code, r²SCAN single point with density of states (20 atoms, 144 k-points, 847-point k-mesh for the density of states): 42 s on 16 vCPUs (AMD EPYC)."]}}